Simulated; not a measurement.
{"formula": "Na3Sn2ClF6", "space_group": "R-3c", "property": "doping limits", "method": {"name": "r²SCAN supercells of the charged native defects, at one k-point, corrected for their size, and set against HSE06's band edges", "program": "VASP 6.6.1, with our DFT code for the band edges and the permittivity, and pydefect 0.10.1 for the correction", "known_error": "Where two crystals' limits differed by 0.75 eV or more, the one with the lower value had reached the higher measured carrier density in 26 of 26 p-type pairs, mostly against three oxides, and 36 of 47 n-type ones, and in wide gaps the limits can be too hopeful by 0.7 eV or more."}, "notes": ["The limits are from vacancies of Na, Sn, Cl and F; interstitial Na, Sn, Cl and F; the antisites F on Na, F on Sn, Cl on Na, Cl on Sn, Na on F, Na on Cl, Sn on F, Sn on Cl, Sn on Na and Na on Sn. Net charges are in brackets, with any spin. With its electrons paired, each is taken at its usual charges, or, if it has none, at growing charges of both signs, up to one that is too great for it, and beyond 4 only as far as its ions' full charges lead. Unpaired electrons are tried where one of those states has a level for them. A listed state needn't be the defect's stable one anywhere in the gap, and at a high charge may include carriers that the host traps beside it. The supercell has 72 atoms, and its images lie 9.9 Å apart. There, at one mean-value k-point, away from Γ, VASP relaxed 133 defect structures with PBEsol, and then, with r²SCAN, each defect's best at each charge that it held. A relaxation stops, often at its first step in the second functional, once it is predicted to gain under 4 meV more in the first or 8 meV in the second, and that gain is counted. One that runs out of steps may have up to 50 meV left. The size correction (after Kumagai and Oba) uses a static permittivity of 6.1 to 13.3 by axis.", "The remaining notes are on the crystal's structure and ground state.", "The gap of a halide in r²SCAN is typically 25 to 35% too narrow, by our tests."], "caution": "Some of these results are doubtful; see the notes after them.", "values": {"host_band_gap_eV": 4.23, "p_type_limit_above_valence_band_eV": null, "n_type_limit_below_conduction_band_eV": 1.12, "growth_for_these_limits": "the best for each doping"}, "structure": {"cell": {"a": 5.722, "c": 42.993}, "sites": [["Na", "6b", 0, 0, 0], ["Na", "12c", 0, 0, 0.1844], ["Sn", "12c", 0, 0, 0.1081], ["Cl", "6a", 0, 0, 0.25], ["F", "36f", 0.0434, 0.418, 0.3069]], "relaxed_in": "r²SCAN", "starting_structure": "a calculated one from the Materials Cloud three-dimensional crystals database, as copied in the data set Massive Atomic Diversity"}, "ground_state": {"method": "r²SCAN", "program": "our DFT code", "energy_above_hull_meV_per_atom": 0, "magnetic_order": "none"}, "notes_on_the_results": {"notes": ["A limit is the Fermi level at which the first of these native defects costs nothing, and says nothing of whether a dopant dissolves or is shallow. The growth may be as rich in Cl and F as the element is at 0 K, and isn't limited by the hot gas.", "Aligned by the mean electrostatic potential, HSE06's valence-band top lies 0.42 eV below r²SCAN's, and its conduction-band bottom 0.16 eV above r²SCAN's, whose gap is 3.65 eV with the supercell's settings. These values leave out spin–orbit coupling, which narrows the ground state's gap by 0.02 eV. The chemical potentials are bounded by the crystal's competing phases, calculated in our DFT code with r²SCAN at 0 K. Any lower form of its own formula is ignored.", "p-type limit: not settled, since the whole cell rearranged around interstitial Sn (4+), Na on F (4+) and Na on Cl (4+), which might pin first. The structures that did settle put it at 1.52 eV or more, counted from the valence-band top into the gap. With the Fermi level at that value, the Cl vacancy (+) costs nothing. This is with chemical potentials, counted from the elements at 0 K, of −2.46 eV for Na, −0.23 eV for Sn, −1.74 eV for Cl and −3.55 eV for F, in equilibrium with solid NaCl from the Materials Project, solid NaSn₂F₅ from the Materials Project and solid Na₂SnF₆ from the Materials Project.", "In that growth, with the Fermi level at the valence-band top, the formation energies, in the order in which the donors would pin it, are −1.52 eV for the Cl vacancy (+), −4.41 eV for Sn on Na (3+), −1.19 eV for the F vacancy (+), −1.10 eV for Sn on Na (+), −3.27 eV for Sn on F (3+), −2.04 eV for Na on F (2+), −1.91 eV for interstitial Sn (2+), −1.90 eV for Na on Cl (2+), −1.80 eV for Sn on Na (2+, spin 1/2), −2.59 eV for Sn on Cl (3+), −0.76 eV for interstitial Na (+), −1.03 eV for Sn on F (2+, spin 1/2), −0.95 eV for Sn on Cl (2+, spin 1/2), 0.07 eV for interstitial Cl (+), 0.47 eV for interstitial Sn (+, spin 1/2), 0.49 eV for Sn on Cl (+), 1.49 eV for Cl on Na (2+), 0.75 eV for Sn on F (+), 0.77 eV for interstitial F (+), 0.97 eV for Na on F (+, spin 1/2), 1.13 eV for Na on Cl (+, spin 1/2), 1.65 eV for Cl on Na (+, spin 1/2) and 4.72 eV for Cl on Sn (+). For a lower form of interstitial F (+), F on Na (2+), F on Na (4+), F on Sn (+), F on Sn (3+), a lower form of Cl on Na (2+), Cl on Na (4+) and Cl on Sn (3+) there is only a rough estimate from PBEsol, by which each would pin the Fermi level later. Around the Cl vacancy (+), its 2 nearest Na (at first 2.82 Å away) move about 0.1 Å outwards, and its 6 nearest F (at first 3.34 Å away) move about 0.2 Å inwards.", "n-type limit: 1.12 eV, counted from the conduction-band bottom into the gap. With the Fermi level there, the Na vacancy (−) costs nothing. This is in the growth that favours n-type doping most, with chemical potentials, counted from the elements at 0 K, of −2.18 eV for Na, 0.00 eV for Sn, −2.01 eV for Cl and −3.72 eV for F, in equilibrium with elemental Sn, solid NaCl from the Materials Project and solid NaF from the Materials Project.", "In that growth, with the Fermi level at the conduction-band bottom, the formation energies, in the order in which the acceptors would pin it, are −1.12 eV for the Na vacancy (−), −1.02 eV for interstitial F (−), −2.77 eV for F on Sn (3−), −1.81 eV for F on Na (2−), −1.62 eV for Cl on Na (2−), −2.28 eV for Cl on Sn (3−), −1.22 eV for the Sn vacancy (2−), −0.47 eV for Na on Sn (−), −0.40 eV for interstitial Cl (−), −0.13 eV for F on Sn (2−, spin 1/2), 0.15 eV for Sn on Cl (3−), 0.35 eV for Cl on Sn (2−, spin 1/2), 0.36 eV for the Cl vacancy (2−, spin 1/2), 0.73 eV for Sn on Cl (2−, spin 1/2), 1.14 eV for Sn on F (2−, spin 1/2), 0.76 eV for the Cl vacancy (−), 0.93 eV for the F vacancy (−), 1.28 eV for Sn on Cl (−), 1.69 eV for the Sn vacancy (−, spin 1/2), 1.79 eV for Sn on F (−), 2.03 eV for F on Sn (−) and 2.08 eV for Cl on Sn (−). For F on Na (4−), F on Na (−), a lower form of F on Sn (−), Cl on Na (−), Na on Cl (2−) and Sn on F (3−) there is only a rough estimate from PBEsol, by which each would pin the Fermi level later. Around the Na vacancy (−), its 6 nearest F (at first 2.31 to 2.45 Å away) move about 0.2 Å outwards.", "HSE06 often falls short in a gap this wide. DD-RSH-CAM, a hybrid whose exact exchange follows the crystal's screening in r²SCAN, puts the band edges 5.8 eV apart, by our DFT code and without spin–orbit coupling. With its edges in place of HSE06's, the same defects would give an n-type limit of 1.58 eV. In our tests on four oxides and nitrides, published n-type limits lay within about 0.2 eV of DD-RSH-CAM's, and three p-type ones between the two hybrids'.", "Interstitial F (2+) is left out, since it doesn't hold that charge here, and takes electrons from the valence band or from distant atoms. Cl on Na (4−), Na on F (2−), Na on Cl (4−) and Sn on Cl (4−) are left out, since each doesn't hold that charge here, and gives electrons to the conduction band or to distant atoms. Whether a defect holds a charge was tested only in PBEsol or r²SCAN, so a state that is left out might be held with the Fermi level between r²SCAN's band edge and HSE06's. One of the runs for each of F on Sn (+) and F on Na (4−) gave no usable energy, so a cheaper form may have been missed."]}, "run_times": {"this_property": ["Our DFT code, r²SCAN single point (24 atoms, 32 k-points): 11 s on 4 vCPUs (AMD EPYC).", "Our DFT code, HSE06 single point with band energies (24 atoms, 16 k-points, bands at 2 k-points): 75 s on 16 vCPUs (AMD EPYC).", "Our DFT code, r²SCAN single point with band energies (24 atoms, 50 k-points, bands at 4 k-points): 13 s on 4 vCPUs (AMD EPYC).", "Our DFT code, r²SCAN DFPT Γ-point phonons, permittivity and Born charges with their ground state (24 atoms, 32 k-points, further k-points of its own for the field's response): 70 s on 16 vCPUs (AMD EPYC).", "pydefect, finite-size charge corrections, 176 runs: 2 to 6 s each on 4 vCPUs, summing to 8.5 min.", "Our DFT code, r²SCAN DFPT permittivity and Born charges with their ground state (24 atoms, 32 k-points, further k-points of its own for the field's response): 22 s on 16 vCPUs (AMD EPYC).", "Our DFT code, RPA@r²SCAN dielectric matrix at one q-point with its ground state (24 atoms, 4 k-points, 1,695 empty bands, 150 eV screening cutoff): 90 s on 16 vCPUs (Intel Xeon).", "Our DFT code, DD-RSH-CAM single point (24 atoms, 16 k-points): 71 s on 16 vCPUs (Intel Xeon).", "Our DFT code, DD-RSH-CAM's screened stand-in single point with band energies (24 atoms, 16 k-points, bands at 2 k-points): 76 s on 16 vCPUs (AMD EPYC).", "Its runs, timed or not, include those on the perfect crystal, and any on an element, but not those behind its hull of competing phases."]}}